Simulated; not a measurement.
{"formula": "Na2Co3O6", "space_group": "C2/m", "property": "band gap", "method": {"name": "HSE06, without phonons or spin–orbit coupling", "program": "dft", "known_error": "In our tests on 44 magnetic insulators of 3d metals, HSE06 missed the measured gap, mostly an edge of absorption, by 0.7 eV on average, and was usually too wide."}, "notes": ["Whether the gap is direct is judged in the zone of the magnetic cell, which is twice as large as the crystal's primitive cell and folds its bands.", "Excitations within a partly filled d shell can absorb light far below this gap.", "The remaining notes are on the crystal's structure and ground state.", "r²SCAN+U can choose the wrong magnetic order, or give one to a crystal that really has none."], "structure": {"cell": {"a": 4.9, "b": 8.482, "c": 5.593, "beta": 107.3}, "sites": [["Na", "4g", 0, 0.1685, 0], ["Co", "2c", 0, 0, 0.5], ["Co", "4h", 0, 0.334, 0.5], ["O", "4i", 0.2647, 0, 0.3162], ["O", "8j", 0.2256, 0.1659, 0.683]], "relaxed_in": "r²SCAN+U (U = 2.3 eV on Co)", "starting_structure": "a calculated one from the Alexandria database"}, "values": {"band_gap_eV": 2.79, "gap_type": "indirect, but nearly direct", "least_direct_gap_eV": 2.81, "sizes_of_the_largest_moments_within_atomic_spheres_μB": {"Co": 1.05}}, "ground_state": {"method": "r²SCAN+U", "program": "dft", "energy_above_hull_meV_per_atom": 0, "band_gap_eV": 1.75, "magnetic_order": "antiferromagnetic"}, "run_times": {"this_property": ["HSE06 single point with band energies (22 atoms, 36 k-points, bands at 7 k-points, spin-polarised): 2.1 min on 16 vCPUs (Intel Xeon)."]}}